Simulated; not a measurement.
{"formula": "AgZn3GaS5", "space_group": "P1", "property": "point defect", "of": {"defect": "Ga vacancy", "site": ["Ga", "1a", 0.0052, 0.1915, 0.6002]}, "method": {"name": "HSE06 supercell at one k-point, with the atoms held where r²SCAN left them after a search in PBEsol, and corrected for its size", "program": "VASP 6.6.1, with our DFT code for the band gap and the permittivities, and pydefect 0.10.1 for the correction", "known_error": "This sort of defect wasn't checked systematically, but donors' levels deeper than 0.1 eV were 0.3 eV from measured ones on average, and anion vacancies' 0.5 eV; it binds localised holes less deeply than our study in r²SCAN, by up to 2 eV in the widest gaps."}, "notes": ["At a charge of −1 or above, the vacancy's holes can bond the anions around it in many ways. So further starting structures brought those anions together, or moved one towards the empty site. The most promising new structures, if any, were also relaxed in r²SCAN, and count where it finds them clearly lower. A still lower one isn't ruled out.", "Only the nearest neighbours are listed, so longer bonds may be left out.", "The remaining notes are on the crystal's structure and ground state.", "r²SCAN puts Cu's and Ag's filled d levels too high, so such a compound's gap is typically 0.6 to 1.1 eV too narrow, and can close."], "caution": "Some of these results are doubtful; see the notes after them.", "values": {"host_band_gap_eV": 2.85, "stable_charges": [1, -1, -3], "further_charges_may_be_stable": true, "transition_levels": [{"charges": "+1/-1", "above_valence_band_eV": 1.0, "below_conduction_band_eV": 1.86}, {"charges": "-1/-3", "above_valence_band_eV": null, "below_conduction_band_eV": null}]}, "structure": {"cell": {"a": 6.339, "b": 6.667, "c": 10.193, "alpha": 70.97, "beta": 90, "gamma": 89.96}, "sites": [["Ag", "1a", 0, 0, 0], ["Ag", "1a", 0.4981, 0.1329, 0.4015], ["Zn", "1a", 0.0056, 0.7866, 0.407], ["Zn", "1a", 0.0064, 0.4077, 0.1982], ["Zn", "1a", 0.497, 0.3434, 0.9973], ["Zn", "1a", 0.5087, 0.9243, 0.8072], ["Zn", "1a", 0.512, 0.5241, 0.6027], ["Zn", "1a", 1.0029, 0.596, 0.8029], ["Ga", "1a", 0.0052, 0.1915, 0.6002], ["Ga", "1a", 0.5057, 0.7268, 0.2027], ["S", "1a", 0.1007, 0.1283, 0.4016], ["S", "1a", 0.1356, 0.5154, 0.6051], ["S", "1a", 0.1349, 0.3567, 1.0011], ["S", "1a", 0.1393, 0.9303, 0.784], ["S", "1a", 0.1457, 0.7206, 0.2161], ["S", "1a", 0.6025, 0.9985, 0.0085], ["S", "1a", 0.6338, 0.6, 0.7976], ["S", "1a", 0.6369, 0.7737, 0.4], ["S", "1a", 0.6377, 0.4181, 0.1877], ["S", "1a", 0.6456, 0.1926, 0.6179]], "relaxed_in": "r²SCAN", "starting_structure": "a calculated one from the Materials Project"}, "ground_state": {"method": "r²SCAN", "program": "our DFT code", "energy_above_hull_meV_per_atom": 13, "magnetic_order": "none"}, "notes_on_the_results": {"notes": ["Charges from +3 to −3 were calculated, in a supercell of 80 atoms whose images lie 12.0 Å apart. There, at one mean-value k-point, away from Γ, VASP relaxed 46 defect structures with PBEsol, and then, with r²SCAN, the best at each charge that the defect held. A relaxation stops, often at its first step in the second functional, once it is predicted to gain under 4 meV more in the first or 8 meV in the second, and that gain is counted. One that runs out of steps may have up to 50 meV left. The size correction (after Kumagai and Oba) uses a static permittivity of 8.5 to 8.9 by axis. Of two sites it is on the one that is lowest at a charge of −3, by 0.40 eV in PBEsol. Its other charges were started only there, and on another site its levels may differ.", "VASP then ran HSE06 on eight of the defect's structures and on the perfect cell, with the atoms held. Those are the states that were stable in r²SCAN or might become so, and the hybrid hasn't tested any other charge. The valence-band top is the perfect cell's highest level, moved by r²SCAN's step from its k-point to the true top, and the gap of 2.9 eV is HSE06's by our DFT code.", "A hybrid can put a charge's structures and spins in another order than r²SCAN does, and tends to favour bonds between anions. So any other one that r²SCAN had relaxed was to be repeated too, if by r²SCAN's differences of energy it would come within 0.2 eV of being stable in HSE06, or within 0.8 eV where it has more such bonds than r²SCAN's choice. That added one run, at a charge of +3. For the charge of +3, a state with one more such bond lies 0.20 eV below the first one that HSE06 ran, and takes its place. r²SCAN had put it about as low as its own choice.", "As the Fermi level rises through the gap, the defect's charge goes from +1 to −1, then −3. (+1/−1) lies 1.00 eV above the valence-band top and 1.86 eV below the conduction-band bottom. It takes more than one electron at once (negative U), and there the charge 0 lies 0.30 eV higher.", "At a charge of −3, its 4 nearest S (at first 2.27 to 2.33 Å away) move about 0.05 Å inwards. At a charge of −1, one S atom nearby moves 1.0 Å, and then has 1 S at 2.11 Å, 1 Zn at 2.32 Å and 1 Ag at 2.49 Å, while one other S atom moves 0.6 Å. At a charge of +1, one S atom nearby moves 2.0 Å, into the empty site, and then has 2 S at 2.08 to 2.10 Å.", "At a charge of +3, HSE06 leaves a force of 0.9 eV/Å, net of any in the perfect cell, on an atom of a localised state that misses being stable by 0.48 eV, so that state might gain up to some tenths of an eV by relaxing.", "The study in r²SCAN has these doubts, which the hybrid hasn't tested. With the Fermi level at the conduction-band bottom, Zn on Ga's site and a distant vacancy of Zn together cost 1.8 eV less, so there this vacancy may turn into such a pair.", "HSE06 often makes so wide a gap too narrow, by a few tenths of an eV or, in the widest, by over 2 eV, so levels may lie further from one edge or both than is given, and one just inside the true gap may be missed.", "Separate calculations, on this crystal or similar ones, suggest that, at a charge of −2 or −3, the vacancy may have a lower structure than this search found, in which an atom of another element has left its own site for the empty one. So the values that this is estimated to change most aren't given, and others may be off by some tenths of an eV. The other values and notes are for the structures that were found, which may persist behind a barrier that wasn't calculated."]}, "run_times": {"this_property": ["Our DFT code, r²SCAN single point (20 atoms, 24 k-points): 15 s on 4 vCPUs (AMD EPYC 9R45).", "Our DFT code, HSE06 single point (20 atoms, 24 k-points): 3.4 min on 16 vCPUs (AMD EPYC).", "Our DFT code, r²SCAN single point with band energies (20 atoms, 75 k-points, bands at 4 k-points): 51 s on 4 vCPUs (AMD EPYC 9R45).", "Our DFT code, r²SCAN DFPT Γ-point phonons, permittivity and Born charges with their ground state (20 atoms, 36 k-points, further k-points of its own for the field's response): 3.8 min on 16 vCPUs (AMD EPYC).", "pydefect, finite-size charge corrections, 69 runs: 2 to 7 s each on 4 vCPUs, summing to 3.4 min.", "Its runs, timed or not, include those on the perfect crystal, and the semilocal search for the defect's structures."]}}